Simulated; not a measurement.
{"material": "amorphous SiO₂/largely crystalline HfO₂ with an oxide layer of 50% Ca and 50% Na", "family": "dipole layers between amorphous silica and largely crystalline hafnia", "design": {"dopant": "Na", "codopant": "Ca", "share": 50}, "added_cations_1e14_per_cm2": {"Ca": 3.63, "Na": 3.63}, "method": "Learned potentials made this structure. NEP89 quenched the two films, and PET-MAD relaxed them, and then, with every mass set to 25 u, melted the middle of the stack at 5000 K, held it at 3200 K for 4.5 ps, cooled it to 1400 K in 9 ps and then to 100 K, and relaxed it. r²SCAN at 500 eV (PAW, Γ point, dipole correction) then relaxed it for up to 12 steps, towards 0.12 eV/Å. Atoms tagged 0 stayed where the potentials put them, and those tagged 2 moved as one body. The undoped stacks' and crystalline oxides' values were calculated beforehand in the DFT code, with the same PAW files. A threshold shift is the vacuum step of a blank, which is the same stack with a layer of HfO₂, less this stack's.", "check_against_measurements": "This method missed its check: for six elements, differences between mean shifts were 0.32 V off, where 0.25 was allowed and predicting no change gives 0.44. That supports a large change's direction, and not its size. The other quantities are unchecked. No measured shift was compared for Ca. No measured shift was compared for Na.", "limits": "There is no silicon channel, gate metal or fixed charge, and the layer was put at the interface by hand. The potentials have no explicit long-range electrostatics. PET-MAD's energies favour large dipoles more than r²SCAN's do, so it probably exaggerates differences between layers. The slab's free faces can set its gap. The melt's height is fixed by an assumed volume for each oxide, which the added thickness mostly repeats.", "note": "This is one small glass. Its step scatters from glass to glass by 0.6 to 1.2 V, depending on the layer, so only the mean of many is a prediction. A state's shares are as the DFT code divides it among the atoms, and another division would give other shares.", "zero_of_the_shifts": "The blank only adds HfO₂ to HfO₂, which should shift nothing, yet its vacuum step lies 0.26 ± 0.05 V from that of the stack with no layer, for an unknown cause. So the zero of these shifts is unsure by about that much, and those from the blank were mostly more negative than the measured ones.", "threshold_shift_of_all_cells_V": {"mean": -1.185, "standard_error": 0.087, "cells": 128, "mean_from_the_stack_with_no_layer": -0.92}, "r2SCAN": {"vacuum_step_hafnia_less_silica_eV": -2.551, "slab_gap_eV": 3.051, "highest_filled_state_shares": {"O": 0.94, "Si": 0.05, "Hf": 0.0, "Ca": 0.01, "Na": 0.0}, "lowest_empty_state_shares": {"O": 0.39, "Si": 0.0, "Hf": 0.61, "Ca": 0.0, "Na": 0.0}, "threshold_shift_V": 1.784, "largest_force_left_eV_per_angstrom": 1.469, "dopants": {"Ca": {"effective_coordination_number": 4.5, "oxygen_bond_angstrom": 2.317, "share_of_its_oxygens_on_Si": 0.71, "share_of_its_oxygens_on_Hf": 0.29}, "Na": {"effective_coordination_number": 4.29, "oxygen_bond_angstrom": 2.369, "share_of_its_oxygens_on_Si": 0.88, "share_of_its_oxygens_on_Hf": 0.24}}, "Si_O_Si_bridges": 41, "oxygens_on_one_Si": 14, "O_O_bonds": 0}, "structure_from_the_learned_potentials": {"cell_angstrom": [10.5, 10.5, 28.0], "elements": "O Si Si O O Si Si O O Si O O O O O O Si Si O O O O O Si O O O O O Si O O Si Si Si O O O O O Si O Si O O Si O Si O O O O O O Si Si Si O Si O Si O O O O O Si Si Si O O O O O Hf O O O O O Hf O Hf O Hf O O O O Hf O O O O O Hf O Hf Hf O Hf O O Hf Hf O O O O Hf O O Hf O O Hf Hf O Hf Hf O Hf Hf O O O Hf O O O O Hf O Hf O O Hf Hf O O O O O O Ca Na Ca Na O O Na O Ca Ca Na O O O", "tags": "10001001011011011111001100001111101001110010110010011001110010110010011122221221212122121122222112222121121211221221121211111121211221122211111111111111111111", "positions_angstrom": [[9.449, 1.966, 15.452], [0.858, 0.258, 6.413], [0.683, 7.931, 6.065], [0.767, 7.976, 7.695], [6.691, 3.108, 12.354], [5.648, 7.048, 6.319], [1.409, 3.101, 6.478], [4.987, 5.398, 12.236], [6.904, 7.275, 5.267], [2.967, 0.14, 10.676], [9.226, 3.293, 13.178], [8.52, 2.298, 7.94], [6.635, 1.63, 9.953], [4.634, 0.202, 10.861], [2.857, 6.079, 7.784], [2.442, 1.65, 10.243], [0.651, 6.828, 11.52], [8.136, 3.665, 12.047], [7.602, 10.057, 11.23], [2.233, 9.406, 9.858], [10.346, 3.455, 6.22], [1.143, 9.414, 5.531], [5.692, 3.296, 17.123], [9.22, 10.295, 10.714], [4.306, 6.373, 5.663], [8.108, 4.556, 6.719], [7.948, 8.412, 7.352], [8.141, 2.042, 5.467], [9.117, 1.12, 9.887], [8.051, 2.378, 9.467], [9.531, 7.12, 11.164], [1.493, 6.617, 10.111], [5.122, 6.783, 11.406], [8.178, 8.204, 5.731], [6.223, 0.129, 10.398], [1.36, 10.481, 7.936], [1.685, 6.778, 5.537], [4.313, 2.668, 8.697], [6.19, 9.481, 9.278], [10.11, 10.344, 12.084], [8.206, 0.493, 6.021], [6.148, 6.028, 7.468], [10.107, 3.155, 14.549], [6.993, 0.261, 7.116], [4.495, 2.605, 14.748], [1.004, 9.733, 12.705], [1.627, 2.932, 8.065], [8.802, 3.104, 6.544], [10.039, 9.28, 9.684], [5.395, 8.51, 7.049], [6.852, 3.969, 8.97], [0.816, 5.633, 12.559], [4.192, 6.53, 10.04], [9.749, 0.4, 6.535], [2.838, 5.842, 6.19], [2.835, 2.823, 9.123], [8.169, 6.34, 10.68], [6.712, 7.057, 10.852], [6.639, 9.308, 7.784], [1.596, 1.596, 5.845], [4.577, 2.318, 16.302], [2.412, 4.269, 5.905], [4.828, 8.041, 12.337], [8.769, 3.35, 10.592], [9.667, 7.594, 5.541], [8.064, 9.692, 5.026], [2.814, 5.906, 9.435], [0.899, 9.18, 8.786], [7.376, 5.182, 8.036], [8.355, 6.001, 9.099], [9.897, 4.578, 15.38], [2.721, 4.316, 9.939], [4.458, 6.473, 21.163], [4.128, 8.222, 22.974], [2.979, 9.973, 22.548], [6.936, 4.723, 22.927], [5.027, 0.76, 16.583], [9.381, 8.226, 22.971], [6.979, 9.976, 20.968], [6.457, 6.59, 17.396], [0.315, 1.223, 21.441], [9.81, 7.892, 15.28], [5.572, 4.722, 21.449], [7.618, 9.544, 16.88], [2.982, 2.973, 22.545], [1.684, 4.728, 22.924], [5.737, 1.205, 19.295], [6.985, 6.467, 20.966], [3.724, 6.998, 18.167], [1.384, 9.994, 18.832], [4.455, 2.973, 21.155], [4.454, 9.976, 21.163], [9.706, 6.477, 21.158], [1.683, 1.223, 22.914], [9.38, 4.728, 22.974], [7.347, 9.824, 18.835], [8.161, 8.142, 19.303], [8.235, 6.473, 22.551], [5.57, 1.225, 21.452], [9.378, 1.219, 22.969], [8.233, 2.974, 22.556], [6.946, 7.314, 14.636], [1.73, 2.977, 20.961], [6.845, 2.922, 18.798], [4.722, 5.436, 17.537], [6.985, 2.974, 20.97], [0.377, 1.242, 19.26], [9.706, 2.977, 21.166], [1.07, 9.974, 14.305], [4.336, 10.411, 18.184], [9.699, 9.973, 21.153], [6.939, 8.223, 22.92], [10.139, 4.872, 17.393], [1.73, 9.97, 20.961], [1.734, 6.473, 20.961], [2.069, 2.873, 18.748], [7.622, 6.218, 18.94], [4.124, 1.228, 22.974], [8.011, 7.765, 16.179], [2.982, 6.472, 22.549], [4.313, 5.442, 15.613], [9.807, 1.351, 17.287], [2.009, 6.38, 18.851], [2.678, 9.456, 17.381], [2.916, 0.955, 19.137], [2.337, 0.048, 12.193], [0.32, 4.727, 21.447], [0.855, 8.124, 19.315], [1.686, 8.225, 22.918], [9.025, 6.518, 17.485], [0.613, 4.758, 19.287], [8.233, 9.972, 22.55], [6.936, 1.227, 22.929], [1.093, 8.599, 15.754], [1.186, 6.134, 17.029], [4.126, 4.719, 22.968], [0.319, 8.227, 21.443], [5.568, 8.224, 21.449], [1.109, 8.206, 12.242], [8.164, 1.347, 18.405], [3.168, 4.576, 18.753], [1.145, 3.08, 14.135], [8.398, 4.243, 18.484], [0.141, 10.066, 17.189], [1.95, 5.264, 14.739], [2.61, 1.418, 14.193], [4.59, 7.481, 14.481], [7.078, 8.524, 12.755], [2.382, 7.506, 14.88], [5.531, 9.008, 18.948], [0.838, 3.445, 11.709], [3.16, 2.544, 17.058], [5.279, 3.623, 10.491], [5.693, 4.288, 14.026], [9.348, 6.168, 13.728], [8.087, 5.3, 11.966], [0.528, 2.963, 17.385], [5.955, 4.782, 19.314]]}, "structure_after_r2SCAN": {"cell_angstrom": [10.5, 10.5, 28.0], "elements": "O Si Si O O Si Si O O Si O O O O O O Si Si O O O O O Si O O O O O Si O O Si Si Si O O O O O Si O Si O O Si O Si O O O O O O Si Si Si O Si O Si O O O O O Si Si Si O O O O O Hf O O O O O Hf O Hf O Hf O O O O Hf O O O O O Hf O Hf Hf O Hf O O Hf Hf O O O O Hf O O Hf O O Hf Hf O Hf Hf O Hf Hf O O O Hf O O O O Hf O Hf O O Hf Hf O O O O O O Ca Na Ca Na O O Na O Ca Ca Na O O O", "tags": "10001001011011011111001100001111101001110010110010011001110010110010011122221221212122121122222112222121121211221221121211111121211221122211111111111111111111", "positions_angstrom": [[9.271, 1.413, 15.21], [0.858, 0.258, 6.413], [0.683, 7.931, 6.065], [0.767, 7.976, 7.695], [6.593, 3.003, 12.198], [5.648, 7.048, 6.319], [1.409, 3.101, 6.478], [4.947, 5.434, 12.346], [6.904, 7.275, 5.267], [2.967, 0.09, 10.644], [9.119, 2.914, 13.005], [8.52, 2.298, 7.94], [6.631, 1.561, 9.886], [4.623, 0.164, 10.839], [2.857, 6.079, 7.784], [2.412, 1.599, 10.238], [0.615, 6.667, 11.49], [8.066, 3.531, 11.953], [7.583, 10.025, 11.24], [2.241, 9.352, 9.828], [10.346, 3.455, 6.22], [1.143, 9.414, 5.531], [5.524, 2.946, 16.877], [9.193, 10.21, 10.699], [4.306, 6.373, 5.663], [8.108, 4.556, 6.719], [7.948, 8.412, 7.352], [8.141, 2.042, 5.467], [9.122, 1.047, 9.881], [8.066, 2.271, 9.448], [9.507, 7.014, 11.19], [1.466, 6.472, 10.091], [5.118, 6.764, 11.416], [8.178, 8.204, 5.731], [6.21, 0.079, 10.392], [1.36, 10.481, 7.936], [1.685, 6.778, 5.537], [4.296, 2.504, 8.646], [6.211, 9.423, 9.288], [10.091, 10.212, 12.062], [8.206, 0.493, 6.021], [6.148, 6.028, 7.468], [9.877, 2.728, 14.44], [6.993, 0.261, 7.116], [4.276, 2.373, 14.506], [1.001, 9.581, 12.603], [1.627, 2.932, 8.065], [8.802, 3.104, 6.544], [10.035, 9.219, 9.675], [5.395, 8.51, 7.049], [6.852, 3.969, 8.97], [0.748, 5.441, 12.504], [4.182, 6.469, 10.067], [9.749, 0.4, 6.535], [2.838, 5.842, 6.19], [2.837, 2.739, 9.099], [8.15, 6.246, 10.695], [6.704, 6.964, 10.875], [6.639, 9.308, 7.784], [1.596, 1.596, 5.845], [4.524, 1.931, 15.998], [2.412, 4.269, 5.905], [4.849, 8.057, 12.304], [8.755, 3.305, 10.512], [9.667, 7.594, 5.541], [8.064, 9.692, 5.026], [2.821, 5.845, 9.42], [0.899, 9.18, 8.786], [7.376, 5.182, 8.036], [8.357, 5.979, 9.104], [9.403, 4.056, 15.302], [2.819, 4.246, 9.895], [4.226, 5.932, 20.955], [3.896, 7.681, 22.766], [2.747, 9.432, 22.34], [6.704, 4.182, 22.72], [5.166, 0.418, 16.157], [9.149, 7.684, 22.763], [6.747, 9.435, 20.76], [6.276, 6.147, 17.204], [0.083, 0.682, 21.233], [9.824, 7.536, 15.246], [5.34, 4.181, 21.241], [8.124, 9.544, 16.828], [2.75, 2.431, 22.337], [1.452, 4.187, 22.716], [5.516, 0.764, 19.082], [6.753, 5.926, 20.758], [3.494, 6.513, 18.116], [1.271, 9.475, 18.639], [4.223, 2.432, 20.947], [4.222, 9.434, 20.955], [9.474, 5.935, 20.95], [1.451, 0.682, 22.706], [9.148, 4.187, 22.766], [7.074, 9.555, 18.637], [7.772, 7.729, 18.95], [8.003, 5.932, 22.343], [5.338, 0.684, 21.245], [9.146, 0.678, 22.761], [8.001, 2.433, 22.348], [6.987, 7.32, 14.703], [1.498, 2.436, 20.754], [6.626, 2.498, 18.606], [4.542, 5.03, 17.372], [6.753, 2.432, 20.762], [0.128, 0.614, 19.078], [9.474, 2.436, 20.958], [1.066, 9.762, 14.208], [4.104, 10.238, 17.693], [9.468, 9.432, 20.945], [6.707, 7.681, 22.712], [9.891, 4.295, 17.225], [1.498, 9.429, 20.753], [1.502, 5.931, 20.753], [1.816, 2.32, 18.537], [7.405, 5.753, 18.73], [3.892, 0.686, 22.766], [8.11, 7.59, 16.233], [2.75, 5.931, 22.341], [4.176, 5.092, 15.461], [9.476, 0.666, 17.026], [1.759, 5.819, 18.625], [2.58, 9.048, 17.084], [2.703, 0.463, 19.006], [2.311, -0.051, 12.143], [0.089, 4.186, 21.239], [0.673, 7.595, 19.09], [1.454, 7.684, 22.71], [8.918, 6.041, 17.388], [0.412, 4.178, 19.113], [8.001, 9.431, 22.342], [6.704, 0.686, 22.721], [1.133, 8.318, 15.541], [1.024, 5.441, 16.801], [3.894, 4.178, 22.76], [0.087, 7.685, 21.235], [5.336, 7.683, 21.241], [1.127, 8.049, 12.176], [7.985, 1.035, 18.357], [2.947, 3.985, 18.418], [0.944, 2.823, 14.122], [8.168, 3.803, 18.359], [0.15, 9.577, 16.97], [1.909, 4.952, 14.599], [2.403, 1.194, 14.153], [4.608, 7.142, 14.348], [7.063, 8.56, 12.849], [2.393, 7.155, 14.73], [5.331, 8.783, 18.211], [0.674, 3.252, 11.643], [3.144, 1.748, 16.889], [5.245, 3.577, 10.361], [5.594, 4.025, 13.926], [9.249, 5.92, 13.732], [8.059, 5.168, 11.966], [0.271, 2.331, 17.206], [5.704, 4.318, 19.137]]}, "run_times": ["melt and quench of 2 cells with the learned potential PET-MAD, 64 runs (158 atoms): 2,185 to 5,118 s each on 4 vCPUs (AMD EPYC, Intel Xeon).", "r²SCAN relaxation, 128 runs (158 atoms): 114 to 1,376 s each on 16 vCPUs (AMD EPYC, Intel Xeon).", "HSE06 single point, 4 runs (158 atoms): 381 to 628 s each on 16 vCPUs (AMD EPYC)."]}